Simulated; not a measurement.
{"formula": "TiNbB3", "space_group": "Cmcm", "property": "optical response and colour of a metal", "method": {"name": "r²SCAN", "program": "dft", "known_error": "In our tests on 21 metals, its reflectance near 633 nm missed the measured one by 4 percentage points in the median, but by 19 to 28 in copper, TiN and AuAl₂, and in an earlier test by 38 in VN."}, "notes": ["The spectrum is that of independent particles, without local fields or spin–orbit coupling. The free electrons' damping isn't calculated, but taken as 0.1 eV. The transitions between bands are smeared by 0.1 eV, and their lifetimes, which would smooth peaks and dips, are left out.", "A reflectance is a flat surface's at normal incidence, and the colour is that of its mirror reflection in daylight. They and ε are means over polarisations. The film is free-standing and has that mean ε, and the sunlight is AM1.5G. The sphere is far smaller than the wavelength, and a value for a range is a mean over photon energy.", "The lowest plasmon is taken as the first energy at which ε₁ rises through zero with an ε₂ under 2, or under 5 if that zero is sharp. The strongest peak of energy loss can lie far higher. Over 8 eV ε₁ often grazes zero, so the plasmon can be many eV wide, and another zero could have counted. Its energy hasn't been tested against measurement."], "structure": {"cell": {"a": 3.264, "b": 19.256, "c": 3.085}, "sites": [["Ti", "4c", 0, 0.0678, 0.25], ["Nb", "4c", 0, 0.7975, 0.25], ["B", "4c", 0, 0.387, 0.25], ["B", "4c", 0, 0.4774, 0.25], ["B", "4c", 0, 0.6616, 0.25]], "relaxed_in": "r²SCAN", "starting_structure": "a calculated one, made by putting other elements into a structure from the Materials Project or the Crystallography Open Database and relaxing it with the learned potential PET-OMat"}, "values": {"unscreened_plasma_energy_of_free_electrons_eV": 3.97, "least_unscreened_plasma_energy_over_polarisations_eV": 3.72, "polarisation_of_plasmon_and_onset": "along c", "lowest_plasmon_eV": 22.83, "interband_onset_eV": null, "reflectance_percent": {"450 nm": 49, "550 nm": 52, "633 nm": 52, "650 nm": 53}, "permittivity_at_633_nm": {"ε1": 3.3, "ε2": 21}, "interband_ε2": {"0.5 eV": 52, "0.75 eV": 42, "1 eV": 34, "1.25 eV": 32, "1.5 eV": 27, "2 eV": 21, "3 eV": 17, "5 eV": 11}, "colour_CIELAB": {"L*": 77, "a*": -1, "b*": 2, "C*": 2}, "sunlight_absorbed_by_an_opaque_piece_percent": 43, "daylight_through_a_10_nm_film_percent": 22, "width_of_hyperbolic_range_eV": 0.0, "absorption_of_a_small_sphere_in_water_um2_per_um3": {"400 to 700 nm": 13, "700 to 1350 nm": 4.8}, "mean_interband_ε2_from_800_to_2500_nm": 36}, "ground_state": {"method": "r²SCAN", "program": "dft", "energy_above_hull_meV_per_atom": 19, "magnetic_order": "none"}, "notes_on_the_results": {"notes": ["The free electrons' plasma energy is 3.97 eV (3.9 along a, 3.7 along b and 4.3 along c). The plasmon is given for light polarised along c, where the crystal conducts best. That polarisation's ε₁ first rises through zero at 1.66 eV, but with an ε₂ of 22 that is too damped to count as a plasmon. The lowest zero that is sharp, or has little loss, is the plasmon at 22.83 eV.", "For light polarised along c, the ε₂ of the transitions between bands is already over 1 at 0.3 eV, the lowest energy that is looked at, so no onset is given. A clear window, in which it stays under 1 just above the plasmon, is looked for only where the plasmon lies under 5 eV.", "At 633 nm, depending on the polarisation, it reflects 52% along a, 54% along b and 51% along c, a contrast of 3 points.", "The absorption of a small sphere of it in water has no strong, clear peak between 0.5 and 5 eV, but rises to 44 μm² per μm³ by 5 eV. The sphere's plasmon needs ε₁ near −3.5 and a small ε₂.", "From 4.91 eV to 7.04 eV, ε₁ is negative for one polarisation and positive for another, and that is the widest of several such stretches. But to count as hyperbolic it has to be larger in size than ε₂ in both, and no such range is 0.05 eV wide. Within that stretch it comes nearest at 5.72 eV, where ε is −3.5 + 12i along a, 0.31 + 8.3i along b and 1.1 + 9.3i along c."]}, "run_times": {"this_property": ["r²SCAN single point with independent-particle optics (10 atoms, 630 k-points, 315-point k-mesh for the optics, 90 bands, k·p interpolation between the k-points): 29 s on 4 vCPUs (AMD EPYC)."]}}